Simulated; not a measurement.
{"formula": "Hg5O4Br2", "space_group": "Ibam", "property": "dielectric response", "method": {"name": "r²SCAN perturbation theory, at 0 K", "program": "dft", "known_error": "In our tests against measurements, in r²SCAN, electronic permittivities of main-group and closed-shell compounds were typically 4% too high (65 crystals), and static ones under 20 were 4% off (85, mostly measured at room temperature)."}, "notes": ["In our tests on crystals that have gaps under 1.5 eV and no Pb or Bi, the electronic permittivity was up to 40% off.", "The indices and the reflectance, at normal incidence, hold well below the gap and above the vibrations, and the polarisability is by Clausius and Mossotti's relation. A single permittivity is a mean over directions, and the single index and the reflectance follow from the mean electronic permittivity. The principal indices are listed lowest first, and the birefringence is their spread.", "Tensors have x along a and y in the plane of a and b, and a Born tensor is that of the atom at its site's listed position, with a row for each direction of the field. An element's sites are numbered in the structure's order.", "The listed frequencies are harmonic, at Γ and transverse, with each degenerate set given once. Stability away from Γ wasn't calculated.", "The values leave out spin–orbit coupling."], "caution": "Some of these results are doubtful; see the notes after them.", "structure": {"cell": {"a": 6.247, "b": 12.058, "c": 11.678}, "sites": [["Hg", "4a", 0, 0, 0.25], ["Hg", "8g", 0, 0.3433, 0.25], ["Hg", "8j", 0.2148, 0.1421, 0], ["O", "16k", 0.2028, 0.1437, 0.178], ["Br", "8j", 0.2313, 0.3924, 0]], "relaxed_in": "r²SCAN", "starting_structure": "a measured one from the Crystallography Open Database"}, "values": {"static_permittivity": 18.5, "electronic_permittivity": 5.91, "ionic_permittivity": 12.6, "refractive_index": 2.43, "principal_refractive_indices": [2.377, 2.439, 2.475], "birefringence": 0.098, "reflectance_below_the_gap": 0.174, "electronic_polarisability_Å3_per_formula_unit": 32.6, "static_permittivity_tensor": [[13.9, 0, 0], [0, 11.4, 0], [0, 0, 30.3]], "electronic_permittivity_tensor": [[5.95, 0, 0], [0, 5.65, 0], [0, 0, 6.13]], "born_charges_e": [{"site": "Hg1", "mean": 2.87, "tensor": [[3.08, 0, 0], [0, 2.86, 0], [0, 0, 2.67]]}, {"site": "Hg2", "mean": 2.02, "tensor": [[2.84, 0, 0.46], [0, 1.41, 0], [0.71, 0, 1.79]]}, {"site": "Hg3", "mean": 2.37, "tensor": [[1.84, -0.05, 0], [-0.07, 2.15, 0], [0, 0, 3.12]]}, {"site": "O", "mean": -2.04, "tensor": [[-2.17, -0.32, -0.25], [-0.38, -1.59, -0.02], [-0.13, 0.18, -2.36]]}, {"site": "Br", "mean": -1.74, "tensor": [[-1.89, -0.17, 0], [-0.16, -1.81, 0], [0, 0, -1.53]]}], "infrared_active_frequencies_cm-1": [24, 52, 53, 54, 58, 59, 69, 78, 83, 87, 100, 101, 108, 110, 120, 191, 243, 258, 425, 433, 436, 525, 550, 571], "permittivity_that_each_adds": [6.48, 0.05, 0.57, 0.02, 0.23, 0.04, 0.85, 0.26, 1.13, 0.0, 0.54, 0.11, 0.15, 0.64, 0.04, 0.04, 0.0, 0.62, 0.19, 0.17, 0.04, 0.01, 0.21, 0.24], "other_optical_frequencies_cm-1": [28, 28, 34, 41, 43, 50, 51, 53, 57, 59, 60, 66, 66, 68, 74, 78, 92, 96, 97, 110, 113, 114, 116, 125, 242, 247, 261, 286, 298, 393, 440, 443, 449, 471, 530, 548, 556, 568, 575], "highest_polar_longitudinal_frequency_cm-1": 607}, "ground_state": {"method": "r²SCAN", "program": "dft", "energy_above_hull_meV_per_atom": 0, "magnetic_order": "none"}, "notes_on_the_results": {"notes": ["The least direct gap is only 0.45 eV in r²SCAN, whose gaps are usually too narrow, so the electronic permittivity and the figures that grow with it may be too large. In our tests r²SCAN's ε∞ was 7% above measurement in GaAs, but 29% in Cu₂O, whose band edge has d states.", "Of the 12.6 that the ions add to the mean permittivity, 6.48 comes from the vibration at 24 cm⁻¹ (kinetic energy 89% Hg and 10% Br) and 1.13 from that at 83 cm⁻¹ (80% Br and 20% Hg). The polar vibrations' mean frequency, weighted by what each adds and taken over inverse squares, is 33 cm⁻¹.", "The lowest optical vibration's kinetic energy is 89% Hg and 10% Br, and the highest one's 91% O.", "The structure's symmetry forbids piezoelectricity.", "The remaining notes are on the crystal's structure and ground state.", "The ground state's band edges weren't searched for again with spin–orbit coupling, so its gap with that may be too wide.", "In r²SCAN, a gap as narrow as this crystal's is often half the real one, or less."]}, "run_times": {"this_property": ["r²SCAN DFPT Γ-point phonons, permittivity and Born charges with their ground state (22 atoms, 96 k-points, further k-points of its own for the field's response): 7.3 min on 16 vCPUs (Intel Xeon).", "r²SCAN DFPT Γ-point phonons with their ground state (22 atoms, 375 k-points): 18 min on 16 vCPUs (Intel Xeon).", "Together these used 6.7 vCPU-hours."]}}